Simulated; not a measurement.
{"formula": "ZnIrTeO6", "space_group": "P-31c", "property": "relaxed structure and formation energy", "method": {"name": "r²SCAN", "program": "The DFT code, and the DFT code for spin–orbit coupling, in r²SCAN's locally collinear form", "known_error": "On oxides and halides in our tests, it missed measured formation enthalpies by 0.07 eV per atom and volumes by 1% on average. Its competing phases and elements may have used any of our builds. Put on one zero, their energies agreed within 0.13 meV per atom in nine of ten, but about one magnetic run in fifty ended in another state."}, "notes": ["A learned potential took the relaxation's first steps, and DFT finished it. No distortion of lower symmetry was looked for, except any that an order of spins or orbitals brings, so the crystal may be unstable against one.", "The values with spin–orbit coupling rest on a further run, with no atom moved and the spins started along c. All the others leave it out.", "The hull is built from a list of measured and predicted phases of these elements, in the same method. Most of those were relaxed by a learned potential and then loosely by DFT, which in a few left the potential's cell as it was.", "In our tests the cohesive energies of 22 transition metals missed by 0.4 eV per atom on average, and a compound carries its elements' errors in proportion.", "The formation energy is relative to hcp Zn, fcc Ir, trigonal Te and O₂ molecules.", "Our list of phases has no other structure of this formula, so none was compared.", "Its gap is called direct or indirect in the zone of the magnetic cell, which is twice as large as the crystal's primitive cell and folds its bands.", "The magnetic orders were compared without spin–orbit coupling, which is strong on Ir, and can change which is lowest.", "r²SCAN can choose the wrong magnetic order, or give one to a crystal that really has none."], "caution": "Some of these results are doubtful; see the notes after them.", "structure": {"cell": {"a": 5.161, "c": 8.815}, "sites": [["Zn", "2b", 0, 0, 0], ["Ir", "2c", "1/3", "2/3", 0.25], ["Te", "2d", "2/3", "1/3", 0.25], ["O", "12i", 0.0055, 0.3515, 0.6323]], "relaxed_in": "r²SCAN", "before_relaxation": {"source": "a calculated one from the Alexandria database", "space_group": "P-31c", "cell": {"a": 5.238, "c": 8.962}, "sites": [["Zn", "2b", 0, 0, 0], ["Ir", "2c", "1/3", "2/3", 0.25], ["Te", "2d", "2/3", "1/3", 0.25], ["O", "12i", 0.0006, 0.3506, 0.6323]]}}, "values": {"formation_energy_eV_per_atom": -1.074, "energy_above_hull_meV_per_atom": 80, "cohesive_energy_eV_per_atom": 4.17, "band_gap_eV": 0.21, "gap_is_direct": false, "least_direct_gap_eV": 0.29, "density_g_per_cm3": 7.86, "volume_Å3_per_atom": 11.3, "magnetic_order": "antiferromagnetic", "kind_of_order_is_decided_in_this_method": false, "net_moment_μB_per_formula_unit": 0.0, "formation_energy_with_spin_orbit_eV_per_atom": -1.081, "band_gap_with_spin_orbit_eV": 0.29, "dimensions_of_bonding": 3, "is_polar": false, "nearest_neighbours_Å": {"Te–O": 1.96, "Ir–O": 1.99, "Zn–O": 2.14}, "neighbours": {"Zn": "6 O at 2.14 Å [ZnO₆ octahedron, angles 87 to 93°]", "Ir": "6 O at 1.99 Å [IrO₆ octahedron, angles 81 to 95°]", "Te": "6 O at 1.96 Å [TeO₆ octahedron, angles 83 to 95°]", "O": "1 Te at 1.96 Å, 1 Ir at 1.99 Å and 1 Zn at 2.14 Å"}, "shortest_distances_of_other_pairs_Å": {"Zn–Ir": 3.71}, "lowest_mixture_of_other_formulas": [{"formula": "ZnTeO4", "space_group": "Pbcn", "share_of_atoms": 0.667, "formation_energy_eV_per_atom": -1.255, "structure_is_by_analogy": true}, {"formula": "IrO2", "space_group": "P4_2/mnm", "share_of_atoms": 0.333, "formation_energy_eV_per_atom": -0.949, "structure_is_from": "the Materials Project"}], "energy_above_that_mixture_meV_per_atom": 80}, "notes_on_the_results": {"notes": ["Through its 6 O, Zn shares corners with 6 Ir and 6 Te. Through its 6 O, Ir shares edges with 3 Te, and corners with 6 Zn. Through its 6 O, Te shares edges with 3 Ir, and corners with 6 Zn.", "The magnetic order is undecided, since the lowest states are too close to rank with confidence.", "The gap depends on the order: in r²SCAN and on the same k-points, another state, with a net moment of 1.0 μB per formula unit, has a gap that is 0.10 eV narrower.", "A distortion to a lower symmetry strains the crystal by up to 0.5% and shifts atoms by up to 0.04 Å, which is averaged out in the structure that is given. Before that averaging, Ir has 6 O at 1.95 to 2.02 Å.", "Spin–orbit coupling changes the gap by at most a third, and on average narrows the direct gaps by under a third of the least one, so the bands are taken not to be inverted by it.", "Without a U, the gap in r²SCAN of a compound with moments on an open d shell can be several times too narrow.", "Spin–orbit coupling takes its largest spin moment from 0.43 to 0.22 μB.", "The two runs' gaps are 0.29 eV with the coupling and 0.23 eV without it. The gap with the coupling is given as it stands, so its difference from the ground state's own gap includes the change of PAW data. With the coupling, single spins ended up to 24° from their starting order and axis, so its changes include that.", "With spin–orbit coupling, Ir's spin density can point many ways within each atom, and r²SCAN has no unique form for that. The run with it takes the locally collinear form, which follows the spin's direction at each point. The gap and Ir's spin can depend strongly on that choice, and on the code. The projected form, which is the DFT code's default and takes only the spin along one axis, tends to give narrower gaps, and the multicollinear form wider ones. None is known to be the most accurate. We haven't tested this form's energies or densities of states against another code."]}, "run_times": {"relaxation_and_ground_state": ["The learned potential PET-MAD, first guess at the structure, which DFT may not use (18 atoms): 20 s on 4 vCPUs (AMD EPYC).", "r²SCAN single point, 3 runs (18 atoms): from 11 s (48 k-points, spin-polarised) to 19 s (144 k-points, spin-polarised, light settings) on 4 vCPUs (AMD EPYC), summing to 42 s.", "r²SCAN single point, 18 runs (spin-polarised): from 8 s (18 atoms, 196 k-points, light settings) to 3.5 min (72 atoms, 192 k-points) on 16 vCPUs, summing to 14 min.", "r²SCAN relaxation, 5 runs (spin-polarised): from 21 s (18 atoms, 245 k-points, 7 steps) to 9.5 min (72 atoms, 192 k-points, 6 steps) on 16 vCPUs, summing to 18 min.", "r²SCAN relaxation (72 atoms, 192 k-points, spin-polarised, 5 steps): 4.2 h on 16 vCPUs (AMD EPYC).", "r²SCAN single point with band energies, 3 runs (36 atoms, 90 k-points, spin-polarised): from 84 s (bands at 34 k-points) to 2.7 min (bands at 121 k-points) on 16 vCPUs (AMD EPYC), summing to 6.5 min.", "r²SCAN single point with band energies (36 atoms, 45 k-points, bands at 16 k-points, spin-polarised): 99 s on 16 vCPUs (Intel Xeon).", "r²SCAN+SOC single point with band energies (36 atoms, 45 k-points, bands at 16 k-points, with a search for the band edges over many further k-points): 24 min on 16 vCPUs (Intel Xeon).", "Together these used 84 vCPU-hours."]}}